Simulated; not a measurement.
{"formula": "ErFeC2", "space_group": "Amm2", "property": "plasma frequency and Fermi velocity", "method": {"name": "r²SCAN", "program": "Our DFT code and BoltzTraP2 26.3.1", "known_error": "In our tests on 28 metals, its plasma frequencies missed the measured ones by 13% in the median and were mostly too high, most of all in the magnets Fe and FeSn, at 1.7 and 2.6 times the measured."}, "notes": ["BoltzTraP2 interpolated the bands from 320 irreducible k-points. The sums over the Fermi surface are at 300 K, without spin–orbit coupling. The plasma frequency is Drude's, unscreened. All electrons are taken to have one mean free path λ, which isn't calculated. Correlations that make electrons heavier are left out.", "These are the figures of the magnetic order that is given, and can change much with that order.", "The remaining notes are on the crystal's structure and ground state.", "Er is calculated as trivalent, with its 4f electrons held in the core, so their moment and levels are left out. Its PAW file is pslibrary's, regenerated with an added f projector that was set by agreement with VASP.", "r²SCAN puts the magnetic metals Cr, Fe and Co too low in energy beside many of their compounds, so one that has been made can seem unstable, most of all where that element is among its competing phases.", "r²SCAN can give a metal moments that are too large, or that the real one lacks, and can choose the wrong order."], "caution": "The crystal's structure or ground state is in some doubt; see the notes after the results.", "structure": {"cell": {"a": 3.594, "b": 4.503, "c": 5.906}, "sites": [["Er", "2a", 0, 0, 0], ["Fe", "2b", 0.5, 0, 0.4082], ["C", "4e", 0.5, 0.1576, 0.7143]], "relaxed_in": "r²SCAN", "starting_structure": "a calculated one from the Materials Project"}, "values": {"plasma_frequency_eV": 3.06, "rms_fermi_velocity_1e5_m_per_s": 3.27, "resistivity_times_mean_free_path_1e-16_ohm_m2": 18.4, "lowest_plasma_frequency_eV": 2.36, "highest_plasma_frequency_eV": 3.69, "resistivity_times_mean_free_path_along_best_axis_1e-16_ohm_m2": 13.0, "resistivity_times_mean_free_path_along_worst_axis_1e-16_ohm_m2": 25.3}, "ground_state": {"method": "r²SCAN", "program": "our DFT code", "energy_above_hull_meV_per_atom": 29, "magnetic_order_without_4f_moments": "antiferromagnetic"}, "notes_on_the_results": {"notes": ["The plasma frequency is 3.69 eV along b, 3.00 along a and 2.36 along c, with a root mean square of 3.06. On their own k-mesh, these sums have 0.40 states per eV and atom at the Fermi level.", "The resistivity times λ is 13.0 × 10⁻¹⁶ Ω m² along b, 21.3 along a and 25.3 along c, with a harmonic mean of 18.4.", "The remaining notes are on the crystal's structure and ground state.", "Against the structure on which the magnetic orders were first compared, the lowest one's relaxation strains the crystal by up to 1.6%."]}, "run_times": {"this_property": ["Our DFT code, r²SCAN single point with band energies, 3 runs (8 atoms, 2,304 k-points, spin-polarised): from 28 s (bands at 136 k-points) to 36 s (bands at 320 k-points) on 16 vCPUs (AMD EPYC), summing to 94 s.", "BoltzTraP2, band interpolation and Boltzmann transport, 2 runs (8 atoms, 6 bands): 4 s (136 irreducible k-points) and 4 s (320 irreducible k-points) on 4 vCPUs (AMD EPYC).", "Together these used 26 vCPU-minutes."]}}